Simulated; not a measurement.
{"formula": "Re3Se4Cl", "space_group": "P-1", "property": "band gap", "method": {"name": "HSE06, without phonons or spin–orbit coupling, but for the values that name the coupling", "program": "dft", "known_error": "We have no test on such crystals, and in our tests on other compounds of early transition metals HSE06 was usually wider than the measured gap, mostly an edge of absorption, by 0.4 to 1.0 eV."}, "notes": ["The change that spin–orbit coupling makes to the gap is from HSE06 made self-consistent with it.", "Coordinates of k are in the reciprocal axes of the conventional cell."], "structure": {"cell": {"a": 6.611, "b": 6.654, "c": 8.84, "alpha": 76.84, "beta": 70.09, "gamma": 86.27}, "sites": [["Re", "2i", 0.1071, 0.2464, 0.4635], ["Re", "2i", 0.1588, 0.6277, 0.2831], ["Re", "2i", 0.2249, 0.538, 0.5695], ["Se", "2i", 0.0423, 0.3377, 0.1904], ["Se", "2i", 0.1699, 0.1732, 0.7367], ["Se", "2i", 0.2851, 0.8993, 0.393], ["Se", "2i", 0.4764, 0.4066, 0.3109], ["Cl", "2i", 0.3586, 0.7896, 0.0114]], "relaxed_in": "r²SCAN+rVV10", "starting_structure": "a calculated one from the Materials Project"}, "values": {"band_gap_eV": 1.71, "gap_type": "indirect", "valence_top_at": "Γ", "conduction_bottom_at": "zone-boundary point k = (0, 0.5, 0.5)", "least_direct_gap_eV": 1.91, "least_direct_gap_at": "Γ", "band_gap_with_spin_orbit_eV": 1.61, "least_direct_gap_with_spin_orbit_eV": 1.81}, "measured": ["Measured: band gap 1.58 eV (electronic gap, exfoliated multilayer flakes).", "Measured: band gap 1.58 eV (scanning tunnelling spectroscopy).", "Measured: optical gap 1.48 eV (indirect, exfoliated multilayer flakes)."], "ground_state": {"method": "r²SCAN+rVV10", "program": "dft", "energy_above_hull_meV_per_atom": 0, "band_gap_eV": 1.29, "band_gap_with_spin_orbit_eV": 1.2, "magnetic_order": "none"}, "run_times": {"this_property": ["HSE06 single point with band energies (16 atoms, 48 k-points, bands at 7 k-points): 47 s on 32 vCPUs (AMD EPYC).", "HSE06 single point with band energies (16 atoms, 18 k-points, bands at 1 k-point): 25 s on 16 vCPUs (AMD EPYC).", "HSE06+SOC single point with band energies (16 atoms, 18 k-points, bands at 1 k-point): 2.9 min on 32 vCPUs (AMD EPYC).", "Together these used 2.1 vCPU-hours."]}}